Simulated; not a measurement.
{"formula": "CuWO4", "space_group": "P-1", "property": "core-level binding energy in X-ray photoemission", "of": {"line": "O 1s"}, "method": {"name": "HSE06 without the valence electrons' spin–orbit coupling, with a core electron taken out of one atom in a supercell of 96 atoms, and the valence electrons relaxed (ΔSCF)", "program": "dft", "known_error": "In our tests without moments, this calculation in HSE06 missed 25 measured lines of B to Ti by 0.45 eV on average, mostly on the low side."}, "notes": ["The spins were started in the crystal's antiferromagnetic order.", "Counted from the valence band's top, an energy tells as much of that top as of the atom's charge, and a spectrum that is counted from the Fermi level would lie higher.", "The sites of O are numbered as the structure lists them, and a value without a site is the mean over its atoms.", "The energies are the calculation's own, with no measured line to set their scale. In the supercell, the DFT code's search for a lower state of the electrons was off. Satellites, vibrations and surfaces are left out.", "The remaining notes are on the crystal's structure and ground state.", "r²SCAN can choose the wrong magnetic order, or give one to a crystal that really has none."], "caution": "The crystal's structure or ground state is in some doubt; see the notes after the results.", "structure": {"cell": {"a": 4.72, "b": 4.874, "c": 5.874, "alpha": 87.78, "beta": 82.03, "gamma": 86.96}, "sites": [["Cu", "2i", 0.0065, 0.2476, 0.3447], ["W", "2i", 0.4779, 0.2551, 0.8279], ["O", "2i", 0.2348, 0.9036, 0.3806], ["O", "2i", 0.2491, 0.4297, 0.649], ["O", "2i", 0.2832, 0.9485, 0.911], ["O", "2i", 0.2858, 0.4289, 0.1206]], "relaxed_in": "r²SCAN", "starting_structure": "a measured one from the Crystallography Open Database"}, "values": {"binding_energy_from_the_valence_band_top_eV": 526.94, "binding_energy_from_the_valence_band_top_by_site_eV": {"O1": 527.01, "O2": 527.14, "O3": 526.75, "O4": 526.84}, "counted_from": "the valence band's top"}, "ground_state": {"method": "r²SCAN", "program": "dft", "energy_above_hull_meV_per_atom": 4, "magnetic_order": "antiferromagnetic"}, "repeats": [{"of": "a core-hole calculation", "report": ["It gave no result. It was stopped before it finished."]}], "notes_on_the_results": {"notes": ["The same calculation in plain r²SCAN gives a mean of 528.80 eV. Part of that difference is the core's own, and alike in all of the element's crystals.", "The hole leaves the supercell charged. The DFT code adds 0.35 eV for its periodic images, with the electrons' permittivity of 4.6 to 6.5 that it gives in PBEsol+U.", "The remaining notes are on the crystal's structure and ground state.", "Without a U, the gap in r²SCAN of a compound with moments on an open d shell can be several times too narrow."]}, "run_times": {"this_property": ["HSE06 single point (24 atoms, 32 k-points, spin-polarised): 49 s on 16 vCPUs (AMD EPYC).", "PBEsol+U DFPT permittivity and Born charges with their ground state (24 atoms, 80 k-points, further k-points of its own for the field's response, spin-polarised): 98 s on 16 vCPUs (AMD EPYC).", "pydefect, image-charge correction: 2 s on 4 vCPUs (AMD EPYC).", "HSE06 ΔSCF core-level binding energy from a ground state and a core-hole run, 4 runs (96 atoms, 8 k-points, spin-polarised): 75 min to 1.9 h each on 32 vCPUs (Intel Xeon), summing to 6.4 h.", "r²SCAN single point (24 atoms, 32 k-points, spin-polarised): 8 s on 16 vCPUs (AMD EPYC).", "r²SCAN ΔSCF core-level binding energy from a ground state and a core-hole run, 4 runs (96 atoms, 8 k-points, spin-polarised): 6.1 to 6.8 min each on 16 vCPUs (AMD EPYC), summing to 26 min.", "Together these used 212 vCPU-hours."]}}